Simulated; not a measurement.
{"formula": "YCo6Si4", "space_group": "P-6m2", "property": "magnetic ground state among collinear orders", "method": {"name": "r²SCAN", "program": "dft", "known_error": "On metals of V to Ni other than oxides and halides in our tests, it told rightly whether a magnet has a net moment or is an antiferromagnet in 82 of 96, made strong magnets' net moments 14% too large on average, and gave moments to 13 of 22 that have no magnetic order. Its competing phases and elements may have used any of our builds. Put on one zero, their energies agreed within 0.13 meV per atom in nine of ten, but about one magnetic run in fifty ended in another state."}, "notes": ["The moments are spins alone, and a site's is that within a sphere whose radius is about 0.4 of its atom's shortest bond.", "A label such as Co1 counts that element's sites, in the structure's order.", "r²SCAN puts the magnetic metals Cr, Fe and Co too low in energy beside many of their compounds, so one that has been made can seem unstable, most of all where that element is among its competing phases.", "Plain r²SCAN's moments in the antiferromagnetic metals that we tested were about right where the measured ones are large, but 1 to 2 μB too high where those are about 2 μB or less. Plain r²SCAN also gives moments, small or large, to many metals that have no magnetic order."], "caution": "Some of these results are doubtful; see the notes after them.", "structure": {"cell": {"a": 6.534, "c": 3.596}, "sites": [["Y", "1a", 0, 0, 0], ["Co", "3j", 0.5336, 0.4664, 0], ["Co", "3k", 0.2058, 0.7942, 0.5], ["Si", "1c", "1/3", "2/3", 0], ["Si", "3k", 0.8, 0.2, 0.5]], "relaxed_in": "r²SCAN", "starting_structure": "a calculated one from the Alexandria database"}, "values": {"magnetic_order": "antiferromagnetic", "kind_of_order_is_decided_in_this_method": true, "net_moment_μB_per_formula_unit": 0.0, "site_moments_μB": {"Co1": [0.05, -0.05, 0.02, -0.02], "Co2": [0.66, -0.66, 0.47, -0.47]}, "list_of_orders": [{"order": "the ground state's order (spins opposed in none of the Co2–Co2 pairs at 3.59 Å and 2/3 at 4.03 Å)", "energy_meV_per_magnetic_atom": -5.2}, {"order": "spins opposed in all of the Co2–Co2 pairs at 3.59 Å and none at 4.03 Å", "energy_meV_per_magnetic_atom": -3.9}, {"order": "parallel spins (0.2 μB on Co)", "energy_meV_per_magnetic_atom": 0}, {"order": "no moments", "energy_meV_per_magnetic_atom": 5.1}]}, "ground_state": {"method": "r²SCAN", "program": "dft", "energy_above_hull_meV_per_atom": 10}, "notes_on_the_results": {"notes": ["By their coarse meshes of k-points, the list's energies can be several meV off.", "Spins are parallel out to 3.60 Å, and opposed in 2/3 of the Co2–Co2 pairs at 4.03 Å and in none at 4.38 Å. The spins form (100) layers 2.2 to 3.5 Å apart, two up and two down.", "This is the lowest state found from seven collinear starts. The list's distances and energies, per magnetic atom, are from rougher runs with fewer k-points, on the structure relaxed from parallel spins. With the two compared states relaxed and with the full k-points, this state lies 6.0 meV per magnetic atom below parallel spins. The atoms that count as magnetic here are half of the Co."]}}